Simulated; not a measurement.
{"material": "amorphous HfZnO₃ on Si", "family": "amorphous insulators on silicon, germanium and other cubic channels", "design": {"channel": "Si", "host": "Hf", "guest": "Zn", "share": 0.5, "nitrogen": 0}, "what": "one periodic stack of amorphous HfZnO₃ and Si(001), with two interfaces", "formula": "Hf25Zn25O91Si88", "method": "A stack is periodic, with two abrupt interfaces on Si(001), and has no native oxide, interlayer, hydrogen or fixed charge. The insulator has just enough extra anions to take the electrons of the faces' cut bonds. The insulator was melted and quenched between the faces by the learned potential PET-MAD, with every mass set to 25 u, under restraints that keep the channel whole, its back bonds free of anions, the anions apart and the film unpolarised. Then r²SCAN relaxed it for up to about eight steps at one k-point, with the channel's inner planes held, and lined up the two sides by the potentials at their atoms. The insulator's edges are medians over 6 cells of the glass alone, which PET-MAD quenched and r²SCAN relaxed. They are from PBE0 with 1/ε∞ of exact exchange, in one snapshot of PET-MAD's zero-point and 300 K vibrations. The channel's edges are HSE06's at r²SCAN's lattice, with the valence edge raised as spin–orbit coupling raises r²SCAN's. The code is our DFT code, but for the channel's lattice and spin–orbit shift and the glass's ε∞, which are VASP's.", "check_against_measurements": {"summary": "This method failed its check, against internal photoemission from one group on 12 channels and photoemission from seven groups on silicon. Between channels, a change in the insulator's conduction edge over the channel's valence edge was 0.68 eV off (root mean square), where 0.5 was allowed and predicting no change gives 0.70. A change of insulator was 0.69 eV off for electrons, against 0.64, and 0.87 for holes, against 0.92. Without silica, both were about twice as far off as predicting no change. Against internal photoemission, the conduction edges of insulators other than silica lay 0.5 eV too low on silicon, on average, and 0.5 eV too high on germanium. Barriers for holes were 0.7 eV too high on average, and Al₂O₃'s and HfO₂'s on silicon 0.9 to 2.3 eV too high. Nine of the alloy channels weren't compared, SiGe among them. The channel's gap, which the barrier for electrons subtracts, is unchecked, as are the density, the permittivity and the bonds.", "properties": {}}, "caveats": ["The potential feels no long-range field, and it sets where the ions near the interface end up, and so the interface's dipole. Melting eight pairs again in r²SCAN moved their mean barriers by up to 0.7 eV, and the standard errors leave that out.", "A stack has a gap if r²SCAN gives it over 0.3 eV at its one k-point. The others are averaged in, and the mean is unsound if they are the majority.", "By our own rule, a cell is partly crystallised if its cations' strongest Bragg peak is over half a perfect crystal's. Glassy ones have 0.15 to 0.4 of it, and some lie between.", "The hybrid's gaps of these glasses can miss those of real films by about 2 eV either way. Silica's is 9.9 eV against a measured 8.9 (Afanas'ev and Stesmans, 2000)."], "against_photoemission": "This very pair wasn't compared. In the check's Al₂Hf₂O₇ on Si, the insulator's conduction edge over the channel's valence edge is 0.76 eV below one group's measured value, and the barrier for holes is 1.77 eV above one group's measured value. In the check's HfO₂ on Si, the insulator's conduction edge over the channel's valence edge is 0.65 eV below the median of 3 series of measurements (whose values span 0.1 eV), and the barrier for holes is 1.12 eV above the median of 6 series of measurements (whose values span 0.6 eV). In the check's Hf₀.₇Si₀.₃O₂ on Si, the insulator's conduction edge over the channel's valence edge is 0.37 eV below the median of 2 series of measurements (whose values span 0.5 eV), and the barrier for holes is 1.20 eV above the median of 2 series of measurements (whose values span 0.6 eV). In the check's Hf₀.₉Si₀.₁O₂ on Si, the insulator's conduction edge over the channel's valence edge is 0.25 eV below one group's measured value, and the barrier for holes is 0.63 eV above one group's measured value. This design may miss by another amount.", "this_stack": {"electron_barrier_ev": 1.099, "hole_barrier_ev": 2.795, "r2scan_gap_at_one_k_point_ev": 1.083}, "mean_of_all_stacks": {"electron_barrier_ev": 0.668, "hole_barrier_ev": 3.225, "percent_with_a_gap": 100.0}, "partly_crystallised": false, "strongest_bragg_peak_of_the_cations": 0.347, "mean_atom_of_the_channel_faces": {"bonds_to_insulator_anions": 2.0, "bonds_to_insulator_cations": 0.0, "bonds_along_the_face": 0.0, "share_with_under_four_bonds": 0.0}, "largest_force_left_ev_angstrom": 0.076, "quench_ps": 15.3, "structure_from_learned_potential": {"lattice_angstrom": [[10.88, 0.0, 0.0], [0.0, 10.88, 0.0], [0.0, 0.0, 29.866]], "sites_fractional": [["Si", 0.0012, 0.0165, 0.4558], ["Si", 0.2136, 0.2252, 0.4598], ["Si", 0.01, 0.513, 0.4548], ["Si", 0.2213, 0.7174, 0.4534], ["Si", 0.5068, 0.0108, 0.4563], ["Si", 0.7237, 0.2266, 0.4514], ["Si", 0.5072, 0.5218, 0.459], ["Si", 0.7221, 0.725, 0.4595], ["Si", 0.1203, 0.3708, 0.4108], ["Si", 0.3631, 0.1227, 0.4136], ["Si", 0.117, 0.8725, 0.4128], ["Si", 0.3704, 0.6205, 0.409], ["Si", 0.6135, 0.3764, 0.4123], ["Si", 0.8685, 0.122, 0.4076], ["Si", 0.6193, 0.8691, 0.4123], ["Si", 0.8663, 0.6231, 0.4122], ["Si", 0.9969, 0.2484, 0.3641], ["Si", 0.2454, 0.9958, 0.366], ["Si", 0.994, 0.7478, 0.3659], ["Si", 0.2473, 0.4937, 0.3644], ["Si", 0.4917, 0.2477, 0.3663], ["Si", 0.7444, 0.9929, 0.3645], ["Si", 0.4964, 0.7483, 0.3647], ["Si", 0.7453, 0.4965, 0.3657], ["Si", 0.125, 0.125, 0.3187], ["Si", 0.375, 0.375, 0.3187], ["Si", 0.125, 0.625, 0.3187], ["Si", 0.375, 0.875, 0.3187], ["Si", 0.625, 0.125, 0.3187], ["Si", 0.875, 0.375, 0.3187], ["Si", 0.625, 0.625, 0.3187], ["Si", 0.875, 0.875, 0.3187], ["Si", 0.0, 0.0, 0.2732], ["Si", 0.25, 0.25, 0.2732], ["Si", 0.0, 0.5, 0.2732], ["Si", 0.25, 0.75, 0.2732], ["Si", 0.5, 0.0, 0.2732], ["Si", 0.75, 0.25, 0.2732], ["Si", 0.5, 0.5, 0.2732], ["Si", 0.75, 0.75, 0.2732], ["Si", 0.125, 0.375, 0.2277], ["Si", 0.375, 0.125, 0.2277], ["Si", 0.125, 0.875, 0.2277], ["Si", 0.375, 0.625, 0.2277], ["Si", 0.625, 0.375, 0.2277], ["Si", 0.875, 0.125, 0.2277], ["Si", 0.625, 0.875, 0.2277], ["Si", 0.875, 0.625, 0.2277], ["Si", 0.0, 0.25, 0.1821], ["Si", 0.25, 0.0, 0.1821], ["Si", 0.0, 0.75, 0.1821], ["Si", 0.25, 0.5, 0.1821], ["Si", 0.5, 0.25, 0.1821], ["Si", 0.75, 0.0, 0.1821], ["Si", 0.5, 0.75, 0.1821], ["Si", 0.75, 0.5, 0.1821], ["Si", 0.125, 0.125, 0.1366], ["Si", 0.375, 0.375, 0.1366], ["Si", 0.125, 0.625, 0.1366], ["Si", 0.375, 0.875, 0.1366], ["Si", 0.625, 0.125, 0.1366], ["Si", 0.875, 0.375, 0.1366], ["Si", 0.625, 0.625, 0.1366], ["Si", 0.875, 0.875, 0.1366], ["Si", 0.0033, 0.9991, 0.0897], ["Si", 0.2496, 0.2504, 0.0887], ["Si", 0.0041, 0.4985, 0.0903], ["Si", 0.253, 0.7484, 0.0933], ["Si", 0.4972, 0.0051, 0.0902], ["Si", 0.7529, 0.2484, 0.0915], ["Si", 0.5026, 0.4995, 0.0909], ["Si", 0.7547, 0.7491, 0.0903], ["Si", 0.1267, 0.3744, 0.0417], ["Si", 0.3735, 0.1303, 0.0409], ["Si", 0.136, 0.8728, 0.0469], ["Si", 0.3788, 0.6287, 0.0472], ["Si", 0.6313, 0.3769, 0.0464], ["Si", 0.8846, 0.132, 0.0444], ["Si", 0.6316, 0.8809, 0.0473], ["Si", 0.8878, 0.6305, 0.0445], ["Si", 0.9788, 0.2752, 0.9933], ["Si", 0.2666, 0.9798, 0.9974], ["Si", 0.0388, 0.7328, 0.9992], ["Si", 0.244, 0.5193, 0.001], ["Si", 0.5263, 0.2384, 0.9987], ["Si", 0.7379, 0.0265, 0.0032], ["Si", 0.4849, 0.7775, 0.0054], ["Si", 0.7752, 0.4881, 0.0037], ["O", 0.3763, 0.6817, 0.7934], ["O", 0.5685, 0.2265, 0.8568], ["Hf", 0.0699, 0.6337, 0.6033], ["O", 0.3823, 0.3058, 0.791], ["O", 0.3673, 0.903, 0.7444], ["O", 0.1154, 0.9301, 0.823], ["O", 0.7642, 0.4633, 0.7211], ["O", 0.7342, 0.1969, 0.6446], ["Hf", 0.5122, 0.0252, 0.7367], ["O", 0.6922, 0.4631, 0.5593], ["O", 0.4235, 0.7361, 0.6617], ["Zn", 0.3722, 0.7134, 0.8562], ["O", 0.342, 0.5333, 0.7217], ["Zn", 0.8377, 0.3783, 0.5417], ["O", 0.5028, 0.2092, 0.5673], ["Hf", 0.4758, 0.5388, 0.663], ["Hf", 0.1588, 0.8874, 0.8923], ["O", 0.0789, 0.7189, 0.8652], ["Hf", 0.4147, 0.1014, 0.8477], ["O", 0.0361, 0.7634, 0.6529], ["O", 0.7646, 0.3077, 0.8975], ["O", 0.7931, 0.726, 0.7028], ["O", 0.5293, 0.4853, 0.8914], ["Zn", 0.4395, 0.8751, 0.9185], ["O", 0.5517, 0.6634, 0.717], ["O", 0.7684, 0.7702, 0.8954], ["Hf", 0.9312, 0.4059, 0.8998], ["Zn", 0.616, 0.0885, 0.6177], ["Zn", 0.1739, 0.8552, 0.5445], ["O", 0.2443, 0.2953, 0.7121], ["Hf", 0.9501, 0.0275, 0.8312], ["O", 0.2067, 0.9991, 0.949], ["Zn", 0.8987, 0.1818, 0.6199], ["Zn", 0.1015, 0.3699, 0.5361], ["O", 0.1023, 0.1241, 0.4702], ["O", 0.2194, 0.9622, 0.6579], ["O", 0.7734, 0.0066, 0.9506], ["Zn", 0.9593, 0.1466, 0.7237], ["O", 0.175, 0.5206, 0.6511], ["Hf", 0.2191, 0.145, 0.6695], ["Zn", 0.3446, 0.8682, 0.6276], ["O", 0.19, 0.4407, 0.7833], ["O", 0.9386, 0.0064, 0.5966], ["O", 0.4677, 0.9783, 0.507], ["O", 0.3162, 0.2252, 0.8834], ["O", 0.5127, 0.2679, 0.946], ["O", 0.9593, 0.4711, 0.8369], ["O", 0.6055, 0.1891, 0.7405], ["O", 0.6976, 0.0011, 0.5596], ["Hf", 0.3619, 0.7257, 0.7292], ["O", 0.1353, 0.0976, 0.7385], ["O", 0.1826, 0.5176, 0.5613], ["O", 0.7507, 0.5473, 0.8665], ["O", 0.0049, 0.5471, 0.724], ["O", 0.0279, 0.1577, 0.6645], ["O", 0.707, 0.5555, 0.9635], ["O", 0.2547, 0.7426, 0.5911], ["Zn", 0.4362, 0.281, 0.7275], ["O", 0.3886, 0.8881, 0.988], ["O", 0.7679, 0.0634, 0.8586], ["O", 0.0126, 0.7738, 0.5611], ["O", 0.8626, 0.8585, 0.8276], ["Hf", 0.6687, 0.8907, 0.8445], ["Zn", 0.3926, 0.3731, 0.9114], ["O", 0.7658, 0.7717, 0.5085], ["O", 0.54, 0.7645, 0.8692], ["O", 0.7446, 0.7887, 0.6049], ["O", 0.5129, 0.7152, 0.5596], ["Zn", 0.6323, 0.1427, 0.5299], ["O", 0.6171, 0.6206, 0.4696], ["O", 0.0168, 0.8077, 0.9536], ["O", 0.5233, 0.3788, 0.6846], ["O", 0.8513, 0.0772, 0.7695], ["Zn", 0.2537, 0.4062, 0.6092], ["Zn", 0.8807, 0.887, 0.9254], ["Zn", 0.0434, 0.1031, 0.5476], ["Zn", 0.5364, 0.3843, 0.5599], ["O", 0.115, 0.4027, 0.9007], ["O", 0.5512, 0.0076, 0.8949], ["Hf", 0.8999, 0.6708, 0.8524], ["Zn", 0.0607, 0.9345, 0.6328], ["O", 0.7713, 0.335, 0.8009], ["Zn", 0.142, 0.2222, 0.8951], ["O", 0.6377, 0.5983, 0.6411], ["O", 0.2007, 0.0234, 0.5578], ["O", 0.4157, 0.495, 0.6003], ["O", 0.068, 0.1865, 0.8325], ["Hf", 0.8488, 0.8793, 0.557], ["O", 0.2999, 0.0844, 0.7952], ["O", 0.6435, 0.9277, 0.7062], ["O", 0.9995, 0.991, 0.8942], ["O", 0.9746, 0.2635, 0.5656], ["O", 0.1771, 0.7517, 0.7345], ["O", 0.8771, 0.3888, 0.982], ["O", 0.9597, 0.578, 0.9153], ["Hf", 0.6469, 0.3967, 0.8476], ["O", 0.2801, 0.7503, 0.5026], ["O", 0.6161, 0.119, 0.4624], ["O", 0.9868, 0.8939, 0.7424], ["Hf", 0.1908, 0.2405, 0.7827], ["Zn", 0.7073, 0.1663, 0.7938], ["O", 0.022, 0.3118, 0.7476], ["Hf", 0.6806, 0.6223, 0.7607], ["O", 0.1364, 0.6203, 0.9823], ["Hf", 0.6299, 0.634, 0.9106], ["O", 0.1156, 0.6162, 0.4662], ["O", 0.6361, 0.134, 0.989], ["Hf", 0.362, 0.4922, 0.7997], ["O", 0.7578, 0.2544, 0.5033], ["Hf", 0.6268, 0.7892, 0.6588], ["Hf", 0.9847, 0.7304, 0.7141], ["O", 0.5322, 0.7381, 0.9563], ["Hf", 0.9073, 0.4375, 0.7733], ["O", 0.5574, 0.0137, 0.8047], ["Hf", 0.1617, 0.5826, 0.9058], ["O", 0.3271, 0.9479, 0.8713], ["O", 0.9674, 0.4502, 0.5015], ["O", 0.0041, 0.2348, 0.9419], ["O", 0.9205, 0.5455, 0.6169], ["O", 0.2601, 0.2358, 0.6138], ["Zn", 0.3277, 0.1535, 0.5572], ["O", 0.5676, 0.5052, 0.7966], ["O", 0.2439, 0.2733, 0.5108], ["Zn", 0.7945, 0.9023, 0.7497], ["O", 0.9456, 0.9787, 0.5046], ["Zn", 0.6835, 0.3007, 0.6941], ["Zn", 0.5498, 0.8884, 0.5545], ["Zn", 0.8065, 0.5454, 0.6635], ["Hf", 0.1819, 0.9345, 0.7621], ["O", 0.5229, 0.9307, 0.6222], ["O", 0.2994, 0.4826, 0.9527], ["Hf", 0.6681, 0.1489, 0.9105], ["O", 0.2996, 0.5337, 0.8605], ["O", 0.2755, 0.7422, 0.912], ["O", 0.3987, 0.1173, 0.6962], ["O", 0.441, 0.4925, 0.5073], ["Zn", 0.6756, 0.6328, 0.5716], ["Hf", 0.1646, 0.4601, 0.714], ["O", 0.6676, 0.7927, 0.7869], ["O", 0.8595, 0.6281, 0.7857], ["Hf", 0.3557, 0.6272, 0.5509]]}, "structure_after_r2scan": {"lattice_angstrom": [[10.88, 0.0, 0.0], [0.0, 10.88, 0.0], [0.0, 0.0, 29.866]], "sites_fractional": [["Si", 0.0021, 0.0173, 0.4542], ["Si", 0.2123, 0.228, 0.4575], ["Si", 0.0109, 0.5144, 0.4529], ["Si", 0.2228, 0.7183, 0.4525], ["Si", 0.5083, 0.0103, 0.4556], ["Si", 0.7237, 0.2247, 0.4515], ["Si", 0.5091, 0.5259, 0.4568], ["Si", 0.723, 0.7291, 0.4574], ["Si", 0.12, 0.3725, 0.4092], ["Si", 0.364, 0.1231, 0.4137], ["Si", 0.1186, 0.8733, 0.4124], ["Si", 0.3708, 0.6226, 0.4078], ["Si", 0.6154, 0.3765, 0.4125], ["Si", 0.8679, 0.1225, 0.407], ["Si", 0.6192, 0.8711, 0.4109], ["Si", 0.8667, 0.6252, 0.4115], ["Si", 0.9968, 0.2482, 0.3634], ["Si", 0.2463, 0.9967, 0.3656], ["Si", 0.9955, 0.7484, 0.3653], ["Si", 0.2479, 0.4948, 0.3635], ["Si", 0.4931, 0.2479, 0.3662], ["Si", 0.7446, 0.9938, 0.3637], ["Si", 0.4973, 0.7489, 0.3637], ["Si", 0.7458, 0.497, 0.3654], ["Si", 0.125, 0.125, 0.3187], ["Si", 0.375, 0.375, 0.3187], ["Si", 0.125, 0.625, 0.3187], ["Si", 0.375, 0.875, 0.3187], ["Si", 0.625, 0.125, 0.3187], ["Si", 0.875, 0.375, 0.3187], ["Si", 0.625, 0.625, 0.3187], ["Si", 0.875, 0.875, 0.3187], ["Si", 0.0, 0.0, 0.2732], ["Si", 0.25, 0.25, 0.2732], ["Si", 0.0, 0.5, 0.2732], ["Si", 0.25, 0.75, 0.2732], ["Si", 0.5, 0.0, 0.2732], ["Si", 0.75, 0.25, 0.2732], ["Si", 0.5, 0.5, 0.2732], ["Si", 0.75, 0.75, 0.2732], ["Si", 0.125, 0.375, 0.2277], ["Si", 0.375, 0.125, 0.2277], ["Si", 0.125, 0.875, 0.2277], ["Si", 0.375, 0.625, 0.2277], ["Si", 0.625, 0.375, 0.2277], ["Si", 0.875, 0.125, 0.2277], ["Si", 0.625, 0.875, 0.2277], ["Si", 0.875, 0.625, 0.2277], ["Si", 0.0, 0.25, 0.1821], ["Si", 0.25, 0.0, 0.1821], ["Si", 0.0, 0.75, 0.1821], ["Si", 0.25, 0.5, 0.1821], ["Si", 0.5, 0.25, 0.1821], ["Si", 0.75, 0.0, 0.1821], ["Si", 0.5, 0.75, 0.1821], ["Si", 0.75, 0.5, 0.1821], ["Si", 0.125, 0.125, 0.1366], ["Si", 0.375, 0.375, 0.1366], ["Si", 0.125, 0.625, 0.1366], ["Si", 0.375, 0.875, 0.1366], ["Si", 0.625, 0.125, 0.1366], ["Si", 0.875, 0.375, 0.1366], ["Si", 0.625, 0.625, 0.1366], ["Si", 0.875, 0.875, 0.1366], ["Si", 0.004, 0.9983, 0.09], ["Si", 0.2505, 0.2495, 0.089], ["Si", 0.0042, 0.4986, 0.0902], ["Si", 0.2532, 0.7481, 0.0932], ["Si", 0.4979, 0.0044, 0.0902], ["Si", 0.7527, 0.2479, 0.0914], ["Si", 0.5032, 0.4989, 0.091], ["Si", 0.7551, 0.7486, 0.0904], ["Si", 0.1276, 0.3734, 0.042], ["Si", 0.3742, 0.1295, 0.0406], ["Si", 0.1358, 0.8727, 0.0466], ["Si", 0.3798, 0.628, 0.0471], ["Si", 0.6313, 0.3766, 0.0459], ["Si", 0.8848, 0.1302, 0.0444], ["Si", 0.6313, 0.8794, 0.0471], ["Si", 0.8873, 0.6305, 0.044], ["Si", 0.98, 0.2737, 0.9941], ["Si", 0.2673, 0.9788, 0.9972], ["Si", 0.0409, 0.7311, 0.999], ["Si", 0.2454, 0.5179, 0.0014], ["Si", 0.5275, 0.2376, 0.9987], ["Si", 0.7377, 0.0254, 0.0034], ["Si", 0.4847, 0.7766, 0.005], ["Si", 0.7765, 0.4864, 0.0036], ["O", 0.3824, 0.6772, 0.7936], ["O", 0.5715, 0.2238, 0.8563], ["Hf", 0.076, 0.6362, 0.6034], ["O", 0.3851, 0.3021, 0.7905], ["O", 0.3752, 0.9001, 0.7443], ["O", 0.1177, 0.928, 0.8235], ["O", 0.7698, 0.4599, 0.7214], ["O", 0.7468, 0.1917, 0.6459], ["Hf", 0.5212, 0.0207, 0.7364], ["O", 0.6949, 0.4652, 0.5556], ["O", 0.429, 0.7303, 0.662], ["Zn", 0.375, 0.7062, 0.8569], ["O", 0.3475, 0.53, 0.7225], ["Zn", 0.8396, 0.3779, 0.5393], ["O", 0.4933, 0.2214, 0.5578], ["Hf", 0.481, 0.534, 0.6624], ["Hf", 0.1598, 0.8848, 0.8929], ["O", 0.0805, 0.7148, 0.8645], ["Hf", 0.4173, 0.0993, 0.8482], ["O", 0.0421, 0.7678, 0.6528], ["O", 0.7672, 0.3039, 0.8972], ["O", 0.8006, 0.7216, 0.7019], ["O", 0.5306, 0.4849, 0.8899], ["Zn", 0.4416, 0.8733, 0.9183], ["O", 0.5594, 0.6587, 0.7165], ["O", 0.7709, 0.768, 0.8944], ["Hf", 0.9335, 0.4027, 0.9009], ["Zn", 0.6486, 0.0641, 0.6224], ["Zn", 0.1786, 0.8574, 0.5442], ["O", 0.2478, 0.2928, 0.7115], ["Hf", 0.9526, 0.0258, 0.8319], ["O", 0.2063, 0.0002, 0.9488], ["Zn", 0.91, 0.1833, 0.6191], ["Zn", 0.103, 0.3745, 0.5346], ["O", 0.1008, 0.1275, 0.4675], ["O", 0.229, 0.9624, 0.6551], ["O", 0.7734, 0.0029, 0.9506], ["Zn", 0.9648, 0.138, 0.7238], ["O", 0.1836, 0.524, 0.6515], ["Hf", 0.2295, 0.1426, 0.669], ["Zn", 0.3532, 0.8634, 0.6281], ["O", 0.1925, 0.4369, 0.783], ["O", 0.9427, 0.0056, 0.5949], ["O", 0.4738, 0.9726, 0.5062], ["O", 0.3182, 0.2251, 0.8823], ["O", 0.5133, 0.2664, 0.9455], ["O", 0.962, 0.4691, 0.8373], ["O", 0.6121, 0.1853, 0.7408], ["O", 0.7026, 0.0013, 0.5607], ["Hf", 0.3679, 0.7225, 0.7294], ["O", 0.1427, 0.0934, 0.7382], ["O", 0.1857, 0.5191, 0.5612], ["O", 0.7524, 0.5454, 0.8659], ["O", 0.0112, 0.5452, 0.7244], ["O", 0.0344, 0.1418, 0.6641], ["O", 0.7093, 0.55, 0.9621], ["O", 0.2594, 0.7445, 0.5906], ["Zn", 0.4438, 0.2768, 0.7283], ["O", 0.3883, 0.8863, 0.9865], ["O", 0.7697, 0.0613, 0.858], ["O", 0.0164, 0.7713, 0.5598], ["O", 0.8642, 0.856, 0.8257], ["Hf", 0.6705, 0.8874, 0.8443], ["Zn", 0.3944, 0.3733, 0.9117], ["O", 0.7676, 0.7779, 0.5062], ["O", 0.5413, 0.7632, 0.8691], ["O", 0.7517, 0.7843, 0.6041], ["O", 0.5172, 0.714, 0.5597], ["Zn", 0.6303, 0.1414, 0.5316], ["O", 0.6181, 0.6249, 0.4678], ["O", 0.0215, 0.8025, 0.9521], ["O", 0.5284, 0.3743, 0.6843], ["O", 0.8553, 0.0734, 0.7697], ["Zn", 0.2576, 0.407, 0.6087], ["Zn", 0.8818, 0.8833, 0.9271], ["Zn", 0.0451, 0.1048, 0.5458], ["Zn", 0.5369, 0.3901, 0.5548], ["O", 0.1169, 0.3995, 0.9005], ["O", 0.5534, 0.0062, 0.8945], ["Hf", 0.9023, 0.6678, 0.8522], ["Zn", 0.0618, 0.9441, 0.6354], ["O", 0.7754, 0.3334, 0.8009], ["Zn", 0.1458, 0.2187, 0.8971], ["O", 0.6434, 0.5923, 0.6406], ["O", 0.2032, 0.0274, 0.5528], ["O", 0.4192, 0.4956, 0.5996], ["O", 0.0705, 0.1836, 0.8325], ["Hf", 0.8557, 0.8766, 0.5557], ["O", 0.3021, 0.0808, 0.7958], ["O", 0.6534, 0.9246, 0.7058], ["O", 0.9988, 0.986, 0.8944], ["O", 0.9779, 0.2654, 0.5647], ["O", 0.1841, 0.7498, 0.7344], ["O", 0.8791, 0.3873, 0.9817], ["O", 0.9613, 0.5752, 0.9153], ["Hf", 0.6507, 0.3935, 0.8478], ["O", 0.2816, 0.7491, 0.5019], ["O", 0.6173, 0.1174, 0.462], ["O", 0.9937, 0.8921, 0.742], ["Hf", 0.1932, 0.2368, 0.7829], ["Zn", 0.712, 0.1633, 0.7952], ["O", 0.025, 0.3062, 0.7468], ["Hf", 0.6838, 0.616, 0.7614], ["O", 0.1376, 0.618, 0.9824], ["Hf", 0.6325, 0.6319, 0.9104], ["O", 0.1174, 0.6163, 0.4644], ["O", 0.638, 0.134, 0.9883], ["Hf", 0.3644, 0.488, 0.8001], ["O", 0.7604, 0.2497, 0.5033], ["Hf", 0.6357, 0.7822, 0.6593], ["Hf", 0.9926, 0.7289, 0.7136], ["O", 0.5343, 0.7352, 0.9562], ["Hf", 0.9139, 0.4341, 0.7736], ["O", 0.5597, 0.0108, 0.8044], ["Hf", 0.1618, 0.5798, 0.9063], ["O", 0.3283, 0.9473, 0.8721], ["O", 0.9686, 0.4511, 0.4997], ["O", 0.0067, 0.2328, 0.9426], ["O", 0.9288, 0.5457, 0.6181], ["O", 0.2604, 0.2357, 0.6132], ["Zn", 0.3267, 0.1578, 0.5545], ["O", 0.5705, 0.4984, 0.7958], ["O", 0.2409, 0.2784, 0.5082], ["Zn", 0.8025, 0.8963, 0.7523], ["O", 0.9479, 0.9793, 0.5032], ["Zn", 0.6895, 0.2972, 0.6949], ["Zn", 0.557, 0.8859, 0.554], ["Zn", 0.8128, 0.5445, 0.6642], ["Hf", 0.1894, 0.9325, 0.7633], ["O", 0.5355, 0.9233, 0.6237], ["O", 0.2997, 0.4814, 0.9527], ["Hf", 0.6695, 0.1467, 0.9111], ["O", 0.2995, 0.53, 0.8604], ["O", 0.2764, 0.7393, 0.9115], ["O", 0.4056, 0.1139, 0.6967], ["O", 0.441, 0.4979, 0.505], ["Zn", 0.6802, 0.6312, 0.5718], ["Hf", 0.1709, 0.4581, 0.7137], ["O", 0.6684, 0.7876, 0.787], ["O", 0.8629, 0.6246, 0.7856], ["Hf", 0.3594, 0.6283, 0.5503]]}, "definitions": "The barrier for holes is the channel's valence edge less the insulator's, and that for electrons is the insulator's conduction edge less the channel's. By our own rule, the glass's valence edge passes over one filled level for every 20 anions, which in oxides usually puts it 0.2 to 0.7 eV under the highest, and with nitrogen can put it further. Its conduction edge passes over up to as many empty levels that are spread over fewer than ten atoms.", "run_times": ["r²SCAN and HSE06 on the channel's crystal in our DFT code (8 atoms): 26 s on 16 vCPUs (Intel Xeon).", "melt, quench and vibrations of the glass with PET-MAD, 6 runs (115 atoms): 2,592 to 3,859 s each on 4 vCPUs (AMD EPYC).", "r²SCAN relaxation of the glass in our DFT code, 6 runs (115 atoms): 152 to 586 s each on 16 vCPUs (AMD EPYC, Intel Xeon).", "levels of the glass in our DFT code, once with HSE06 and twice with dielectric-dependent PBE0, 6 runs (115 atoms): 566 to 1,072 s each on 16 vCPUs (AMD EPYC, Intel Xeon).", "melt and quench of the insulator on the channel with PET-MAD, 10 runs (229 atoms): 698 to 1,132 s each on 16 vCPUs (AMD EPYC, Intel Xeon).", "r²SCAN relaxation of the stack in our DFT code, 10 runs (229 atoms): 133 to 486 s each on 16 vCPUs (AMD EPYC, Intel Xeon)."]}